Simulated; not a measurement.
{"formula": "TiZn16", "space_group": "Cmcm", "property": "electric field gradients and quadrupole couplings", "method": {"name": "r²SCAN", "program": "dft", "known_error": "In our tests on 74 crystals, 83 quadrupole couplings of various elements lay typically 10% from the measured ones, and within 25% four times in five, though small ones can be far off."}, "notes": ["The gradients are for atoms at rest. Vzz is the tensor's principal value of largest size. A coupling is the size of eQVzz/h, for the isotope's tabulated quadrupole moment Q (Stone, IAEA, INDC(NDS)-0833, 2021). A site's number counts its element's sites in the structure's order."], "caution": "Some of these results are doubtful; see the notes after them.", "structure": {"cell": {"a": 7.54, "b": 11.251, "c": 11.583}, "sites": [["Ti", "4c", 0, 0.0466, 0.25], ["Zn", "4a", 0, 0, 0], ["Zn", "4c", 0, 0.2875, 0.25], ["Zn", "8f", 0, 0.1762, 0.64], ["Zn", "8f", 0, 0.381, 0.5328], ["Zn", "8g", 0.1662, 0.6445, 0.25], ["Zn", "16h", 0.1682, 0.186, 0.0695], ["Zn", "16h", 0.2025, 0.4471, 0.1356]], "relaxed_in": "r²SCAN", "starting_structure": "a measured one from the Crystallography Open Database"}, "values": {"sites": {"Ti": {"Vzz_1e21_V_per_m2": null}, "Zn1": {"Vzz_1e21_V_per_m2": 4.5, "asymmetry": 0.99, "isotope": "67Zn", "quadrupole_coupling_size_MHz": 13.3, "highest_NQR_line_MHz": 3.52}, "Zn2": {"Vzz_1e21_V_per_m2": -4.33, "asymmetry": 0.47, "Vzz_axis": "along b (towards a neighbouring Ti)", "isotope": "67Zn", "quadrupole_coupling_size_MHz": 12.8, "highest_NQR_line_MHz": 3.68}, "Zn3": {"Vzz_1e21_V_per_m2": 3.74, "asymmetry": 0.53, "Vzz_axis": "along a", "isotope": "67Zn", "quadrupole_coupling_size_MHz": 11.0, "highest_NQR_line_MHz": 3.16}, "Zn4": {"Vzz_1e21_V_per_m2": 1.33, "asymmetry": 0.03, "Vzz_axis": "at 62° to its shortest bond (to Zn)", "isotope": "67Zn", "quadrupole_coupling_size_MHz": 3.94, "highest_NQR_line_MHz": 1.18}, "Zn5": {"Vzz_1e21_V_per_m2": -3.8, "asymmetry": 0.96, "Vzz_axis": "towards a neighbouring Ti", "isotope": "67Zn", "quadrupole_coupling_size_MHz": 11.2, "highest_NQR_line_MHz": 2.98}, "Zn6": {"Vzz_1e21_V_per_m2": -3.67, "asymmetry": 0.93, "Vzz_axis": "towards a neighbouring Zn", "isotope": "67Zn", "quadrupole_coupling_size_MHz": 10.8, "highest_NQR_line_MHz": 2.9}, "Zn7": {"Vzz_1e21_V_per_m2": -3.42, "asymmetry": 0.49, "Vzz_axis": "at 13° to its shortest bond (to Zn)", "isotope": "67Zn", "quadrupole_coupling_size_MHz": 10.1, "highest_NQR_line_MHz": 2.9}}}, "ground_state": {"method": "r²SCAN", "program": "dft", "energy_above_hull_meV_per_atom": 0, "magnetic_order": "none"}, "notes_on_the_results": {"notes": ["In 10²¹ V/m², Vzz comes out as +0.51 (asymmetry 0.06) at Ti. That isn't given as a value, since it changes much with the k-points.", "At Zn4, a coarser mesh of k-points changes the gradient by 10%.", "Where the asymmetry is near 1, Vzz's sign and axis say little.", "The remaining notes are on the crystal's structure and ground state.", "Its volume ends 5% smaller than in the measured structure from which it began, which is beyond the usual error."]}, "run_times": {"this_property": ["r²SCAN single point with electric field gradients, 2 runs (34 atoms): 45 s (240 k-points) and 45 s (108 k-points) on 16 vCPUs."]}}